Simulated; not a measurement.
{"formula": "CsLiPbCl6", "space_group": "P312", "property": "Bader charges", "method": {"name": "r²SCAN+rVV10, with Bader's analysis of the density", "program": "our DFT code", "known_error": "In our tests on over 100 crystals, our DFT code's and VASP's mean charges of an element differed by 0.01 e in the median, and by about 0.3 e at most, in perchlorates, where our DFT code's match a calculation with all the electrons."}, "notes": ["A Bader charge is not an oxidation state: in a salt it's usually smaller, and in an alloy it also counts how the atoms share the space.", "Our own script averages the atoms' charges, and gives any maximum of the density on a bond between two like atoms of a non-metal or metalloid to those atoms.", "The values leave out spin–orbit coupling.", "The remaining notes are on the crystal's structure and ground state.", "The gap of a halide in r²SCAN+rVV10 is typically 25 to 35% too narrow, by our tests."], "structure": {"cell": {"a": 6.557, "c": 7.802}, "sites": [["Cs", "1a", 0, 0, 0], ["Li", "1d", "1/3", "2/3", 0.5], ["Pb", "1f", "2/3", "1/3", 0.5], ["Cl", "6l", 0.3668, 0.0003, 0.6874]], "relaxed_in": "r²SCAN+rVV10", "starting_structure": "a calculated one from the Alexandria database"}, "values": {"mean_charges_e": {"Cs": 0.9, "Li": 0.91, "Pb": 1.78, "Cl": -0.6}, "mean_basin_volumes_Å3": {"Cs": 38.8, "Li": 3.6, "Pb": 16.4, "Cl": 33.2}}, "ground_state": {"method": "r²SCAN+rVV10", "program": "our DFT code", "energy_above_hull_meV_per_atom": 66, "magnetic_order": "none"}, "notes_on_the_results": {"notes": ["The basins leave out 11% of the cell, where the density is under 0.001 electrons per bohr³."]}, "run_times": {"this_property": ["Our DFT code, r²SCAN+rVV10 single point with Bader charges (9 atoms, 150 k-points): 34 s on 4 vCPUs (Intel Xeon)."]}}